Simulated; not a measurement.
{"formula": "NaCaTlPb", "space_group": "F-43m", "property": "plasma frequency and Fermi velocity", "method": {"name": "r²SCAN", "program": "The DFT code and BoltzTraP2 26.3.1", "known_error": "In our tests on 28 metals, its plasma frequencies missed the measured ones by 13% in the median and were mostly too high, most of all in the magnets Fe and FeSn, at 1.7 and 2.6 times the measured."}, "caution": "Some of these results are doubtful; see the notes after them.", "values": {"plasma_frequency_eV": null, "rms_fermi_velocity_1e5_m_per_s": null, "resistivity_times_mean_free_path_1e-16_ohm_m2": null}, "structure": {"cell": {"a": 7.682}, "sites": [["Na", "4a", 0, 0, 0], ["Ca", "4b", 0.5, 0.5, 0.5], ["Tl", "4c", 0.25, 0.25, 0.25], ["Pb", "4d", 0.75, 0.75, 0.75]], "relaxed_in": "r²SCAN", "starting_structure": "a calculated one from the Open Quantum Materials Database"}, "ground_state": {"method": "r²SCAN", "program": "dft", "energy_above_hull_meV_per_atom": 0, "magnetic_order": "none"}, "notes_on_the_results": {"notes": ["BoltzTraP2 interpolated the bands from 2925 irreducible k-points. The sums over the Fermi surface are at 300 K, without spin–orbit coupling. The plasma frequency is Drude's, unscreened. All electrons are taken to have one mean free path λ, which isn't calculated. Correlations that make electrons heavier are left out. The figures below failed a check, so they are only a guide, and aren't given as values.", "The plasma frequency is 0.40 eV in all directions. The root-mean-square velocity is 4.05 × 10⁵ m/s. On their own k-mesh, these sums have 0.010 states per eV and atom at the Fermi level.", "The resistivity times λ is 1400 × 10⁻¹⁶ Ω m² in all directions. A product of over 999 isn't given as a value, since it is only rough, and the k-mesh's noise can make it far too low.", "With under 0.02 states per eV and atom at the Fermi level the sums are unsure, since the k-meshes may miss or misjudge such small pockets of carriers. The valence and conduction bands overlap by next to nothing, if at all, so the number of carriers depends strongly on the temperature.", "The remaining notes are on the crystal's structure and ground state.", "The ground state's bands, in r²SCAN, touch or overlap only slightly, and that functional can close a real gap.", "Spin–orbit coupling takes the ground state's density of states at the Fermi level from 0.02 to 0.04 per eV per atom."]}, "run_times": {"this_property": ["r²SCAN single point with band energies, 9 runs (4 atoms, 6×6×6 k-mesh): from 6 s (bands at 35 k-points) to 24 s (bands at 320 k-points) on 4 vCPUs (Intel Xeon), summing to 2.6 min.", "r²SCAN single point with band energies, 2 runs (4 atoms, 6×6×6 k-mesh): 15 s (bands at 1,059 k-points) and 31 s (bands at 2,925 k-points) on 16 vCPUs (Intel Xeon).", "BoltzTraP2, band interpolation and Boltzmann transport, 6 runs (4 atoms, 5 bands): from 9 s (35 irreducible k-points) to 2.0 min (2,925 irreducible k-points) on 4 vCPUs (Intel Xeon), summing to 3.1 min.", "Together these used 35 vCPU-minutes."]}}